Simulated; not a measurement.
{"formula": "CaInAlF6", "space_group": "P312", "property": "band gap under pressure", "method": {"name": "r²SCAN, from cells of slightly less and more volume with the shape and atoms relaxed, at 0 K", "program": "dft", "known_error": "In our tests of r²SCAN on nine mostly stiff crystals without moments, the gap's dE/d ln V was on average 1.0 eV from the measured one and its dE/dP 7 meV per GPa, though a soft crystal's error per GPa can be many times that."}, "notes": ["The remaining notes are on the crystal's structure and ground state.", "The gap of a halide in r²SCAN is typically 25 to 35% too narrow, by our tests."], "structure": {"cell": {"a": 5.573, "c": 5.645}, "sites": [["Ca", "1a", 0, 0, 0], ["In", "1d", "1/3", "2/3", 0.5], ["Al", "1e", "2/3", "1/3", 0], ["F", "6l", 0.3904, 0.0725, 0.8172]], "relaxed_in": "r²SCAN", "starting_structure": "a calculated one from the Alexandria database"}, "values": {"gap_slope_with_pressure_meV_per_GPa": -110, "gap_slope_with_log_volume_eV": 3.16, "least_direct_gap_slope_with_log_volume_eV": 2.91, "hydrostatic_bulk_modulus_GPa": 28.9}, "ground_state": {"method": "r²SCAN", "program": "dft", "energy_above_hull_meV_per_atom": 85, "band_gap_eV": 4.39, "magnetic_order": "none"}, "notes_on_the_results": {"notes": ["With 2% less and more volume (steps of 0.02 in ln V), and the shape and atoms relaxed, the pressure changes by +0.60 and −0.55 GPa, which is a bulk modulus of 28.9 GPa. Each 1% of volume changes a by 0.08% and c by 0.84%.", "The r²SCAN gap changes by −64 meV when squeezed and by +62 meV when stretched, so dE/d ln V is 3.16 eV and dE/dP is −109.6 meV per GPa.", "The least direct gap changes by −59 meV when squeezed and by +57 meV when stretched, so its dE/d ln V is 2.91 eV and its dE/dP is −100.7 meV per GPa."]}, "run_times": {"this_property": ["r²SCAN relaxation in a fixed cell, 5 runs (9 atoms, 7×7×7 k-mesh): from 6 s (1 step) to 13 s (4 steps) on 16 vCPUs (AMD EPYC), summing to 43 s.", "r²SCAN single point with band energies, 3 runs (9 atoms, 4×4×4 k-mesh, bands at 41 k-points): 10 s each on 4 vCPUs (AMD EPYC), summing to 30 s.", "Together these used 13 vCPU-minutes."]}}